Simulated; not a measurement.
{"formula": "CdI2", "space_group": "R-3m", "property": "Bader charges", "method": {"name": "r²SCAN+rVV10, with Bader's analysis of the density", "program": "our DFT code", "known_error": "In our tests on over 100 crystals, our DFT code's and VASP's mean charges of an element differed by 0.01 e in the median, and by about 0.3 e at most, in perchlorates, where our DFT code's match a calculation with all the electrons."}, "notes": ["A Bader charge is not an oxidation state: in a salt it's usually smaller, and in an alloy it also counts how the atoms share the space.", "Our own script averages the atoms' charges, and gives any maximum of the density on a bond between two like atoms of a non-metal or metalloid to those atoms.", "The values leave out spin–orbit coupling.", "The remaining notes are on the crystal's structure and ground state.", "The gap of a halide in r²SCAN+rVV10 is typically 25 to 35% too narrow, by our tests.", "With spin–orbit coupling a gap in r²SCAN+rVV10 is usually too narrow, so it needn't be nearer the real one than the gap without."], "values": {"mean_charges_e": {"Cd": 0.9, "I": -0.45}, "mean_basin_volumes_Å3": {"Cd": 18.6, "I": 44.4}}, "structure": {"cell": {"a": 4.246, "c": 62.05}, "sites": [["Cd", "3a", 0, 0, 0], ["Cd", "6c", 0, 0, 0.4444], ["I", "6c", 0, 0, 0.1388], ["I", "6c", 0, 0, 0.2499], ["I", "6c", 0, 0, 0.3611]], "relaxed_in": "r²SCAN+rVV10", "starting_structure": "a calculated one from the Materials Project"}, "ground_state": {"method": "r²SCAN+rVV10", "program": "our DFT code", "energy_above_hull_meV_per_atom": 0, "magnetic_order": "none"}, "run_times": {"this_property": ["Our DFT code, r²SCAN+rVV10 single point with Bader charges (9 atoms, 169 k-points): 29 s on 4 vCPUs (AMD EPYC)."]}}